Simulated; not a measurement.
{"film": "amorphous In–Ga–Zn oxide (In:Ga:Zn = 2:3:1)", "defect": "a proton", "series": "Protons in whole cells of amorphous In–Ga–Zn oxides, from film to film", "method": "Plane-wave PAW DFT in our DFT code, at the one k-point (¼, ¼, ¼) and at the film's own fixed lattice. r²SCAN found the structures, with the middle of a smooth cutoff at 330 eV in the searches and then at 540 eV. HSE06, DD-PBE0 and HISS are single points at those structures, at 510 eV. DD-PBE0 has 1/ε∞ = 0.282 of exact exchange, by the film's calculated ε∞, and HISS is a double range-separated hybrid. An even number of electrons was relaxed without spin, and then tested for a lower magnetic state in r²SCAN, but not in the hybrids. \"HSE06, relaxed\" has each structure converged again in HSE06. The search alone was at the k-point (½, ½, ½). A site is named by the metals about its O in the perfect film. The proton was relaxed from three starts on every O, and from more on the lower ones, with no anneal of the film. The hydride was relaxed in holes throughout the cell, and again about the lowest. A minimum or a hop wasn't kept if its atoms that move over 0.5 Å are 20 or more, and form a chain across the cell, and so join their own images. A glass can relax for good when it's disturbed. So at low or limiting minima the defect was undone and the film relaxed, and any gain of over 0.05 eV was added back there, and at each minimum that is nearer to that film than to the first. That test can miss a gain, so a low site may still owe some of its depth to one. It can also find a gain that a form hadn't taken, which puts that form too high. H⁻ was also searched at a few single sites of the same cell, at (¼, ¼, ¼) and with its hops. The lowest of those forms count too where, after tests for a chain and for a gain, they lie clearly under the others in r²SCAN or in a hybrid's single point. At −1, H was also searched throughout the cell as a hydroxyl beside two electrons that metals trap, mostly by drawing two metals together as the O between them made way. That search was at (¼, ¼, ¼), and passed over any form whose undoing left the glass itself lower. Each such form has its own correction for images. It had no hops, so how fast it arises is unknown. Hops between those minima were then tried in rounds, the likeliest to carry the flow first, by nudged elastic bands or from guessed saddles, and each saddle was converged and relaxed down both sides. It gets the lesser of their gains, and lies no lower than either. A converged elastic band also joins its own ends, at its top, and a low one that failed to was run longer, with twice the images. A band can step over a narrow saddle or a gain, or pass through a minimum or a hop that spans the cell, and so may join its ends too low. The search paired only minima whose O lie within 3.5 Å in the perfect film, and tried at most two hops between two O. But the film can shift two O together, so a last stage also allowed pairs whose O lie further apart, and any hop that was guessed to be low. It tried those that were likely to lower the way across, in up to six rounds. The long-range barrier is the top of the lowest way that was found from a site to its own periodic image, over the cell's lowest site, without the zero-point energy. The diffusivity D is that of one defect in equilibrium on the whole periodic network, as the mean of three axes. The search aims at the lowest way in any direction, so D is often that of one channel, which repeats from cell to cell. Rates are from harmonic transition-state theory with quantum modes and no thermal expansion, times Skodje and Truhlar's tunnelling factor for a parabolic barrier. A prefactor is one saddle's rate divided by exp(−barrier/kT), so it includes the zero-point energy, which the barrier leaves out. Every method's rate has r²SCAN's prefactor, in which any other mode within 15 cm⁻¹ of zero counts as 15. The modes are the whole cell's, at the search's settings. A site's share of the time includes its vibrations' free energy, and a rate from the lowest site counts only for that site's share. Only the sites and saddles that matter most were converged at 540 eV, and have their own hybrids and modes. The rest keep the search's energies, moved as those moved on average, though a hybrid can reorder them by a few tenths of an eV. A linear fit of ours, of the hybrids' energies to interatomic distances, then picked any further minima of charge +1 that a hybrid might put under the lowest, and up to three of those were converged too. One was passed over if it lay in another relaxed film, or if its own or a neighbour's undoing showed a gain in r²SCAN, or by that fit one of over half its depth in a hybrid. No value is the fit's. It also picked saddles to converge, where their assumed heights made a hybrid's way across seem too low or too high. A step's free energy is never taken as lower than that of either end. Where unconverged minima more than halved D in that way, the weightiest were converged too. A missed hop would make D too low, and a missed deeper site too high. A real film also has rarer and deeper sites than one cell, and other defects that trap, so fewer defects should move more slowly there. A formation energy has the Fermi level at the same method's conduction edge, with the atoms at rest, counts O from ½O₂ and H from ½H₂, and has Kumagai and Oba's correction for a charge's images, as the mean over the cell's converged structures at that charge. The level is the Fermi level at which the lowest forms that were found at the two charges tie, wherever they lie in the cell. It's counted from that edge, so one in the gap is negative. D at the edge is for the Fermi level at the conduction edge, if the proton freely becomes the cell's lowest hydride or, where that was searched, its lowest hydroxyl beside two trapped electrons, which are assumed not to move. It counts H's own three modes in each. A hydride can in fact hop, which may raise it by several decades where the (+1/−1) level is in the gap, while a lower form at −1 would lower it. In, Ga and Zn count as bonded to O within 2.65, 2.35 and 2.5 Å, and to H within 2.45, 2.2 and 2.25. A bond to O is broken or made if it passes that by 0.15 Å on both sides.", "film's_making": "The film is modelled by 8 cubic, periodic and stoichiometric cells of 174 atoms, with no surface and no hydrogen of their own. A learned potential cooled each from a melt, at 10 K/ps from 1,900 to 700 K, at no pressure. r²SCAN relaxed the cells to zero pressure, though a cube keeps a shear stress of about 1 GPa, and aged them: it put a vacancy (neutral, and +2) or a proton at each O, or a hydride beside each metal atom, relaxed, undid that and relaxed again, and kept any form that was over 0.04 eV lower with no O–O or metal–metal bond. A wider search can still find lower ones. A sputtered or ALD film isn't made so, and its structure may differ.", "known_errors": "In six cells of different compositions, r²SCAN's search went on with more starts at every O and about 70% more hops, but within its limits on which minima it pairs. That moved the barrier by at most 0.04 eV (3%), and D at 300 °C by at most 0.4 of a decade. An anneal by a learned potential, of 32 ps at up to 900 K, then led to a deeper site in two, by 0.12 and 0.18 eV (9 and 15% of the barrier, and about a decade in D), or in all six, by up to 0.5, if changes that span the cell count. In 14 cells the lowest site and the two weightiest saddles were converged again in a cell eight times as large, in r²SCAN at the lower cutoff and with no new search. The heights of 27 saddles moved by 0.12 eV (root mean square; 9% of the mean barrier), and by up to 0.3, while 1 didn't converge. None of those cells was of lowered density. Some of a site's depth in a hybrid may be a gain of the film's that r²SCAN lacks. The remaining tests were of single hops in such films. At the full cutoff and with opposite finite differences, 12 hops' r²SCAN prefactors moved by 0.08 of a decade (root mean square; 20%), but the harmonic approximation itself wasn't tested. At the same structures, 31 r²SCAN barriers differed in VASP by 0.05 eV (root mean square; 6%). Against the RPA at the same structures, 36 barriers of defects with H were on average 12% lower in r²SCAN, and 7 to 8% in HSE06 and DD-PBE0, while HISS's scattered by 12%. For 24 of bare vacancies, the root mean square difference was 5% in HSE06 and DD-PBE0, 10% in r²SCAN and 14% in HISS.", "lab_check": "For H⁺ in crystalline In₂O₃, HSE06's diffusivity at 450 °C was 6 times the measured one, within our bar of 30 times, but its activation energy was 44% (0.21 eV) too high, which misses our bar of 25%. In amorphous InGaZnO₄, HSE06's diffusivity (a geometric mean of eight cells) was off from four measured ones by a factor of 12 (from the logarithms' root mean square), within the bar of 30, being about 12 times too low at 100 °C and 19 times too high at 400. Its activation energy was 54% (0.44 eV) over the slope through those four, which misses the bar of 25%, and the other methods' were 46 to 68% over. The search was widened after the first comparison, in which HSE06 had a factor of 14 and 61%. The four are from one study, by way of a later paper's figure, of films rich in H whose ratio we took to be 1:1:1, and don't lie on one line: deuterium's slope up to 200 °C is 0.89 eV, and H's from 300 °C is 1.29. In crystalline ZnO, where we set no bar as measured slopes disagree, HSE06's diffusivity at 300 °C was about 85 times two measured ones, which traps may lower. Models of films' anneals and transistors' drift that were built on like calculations have missed their tests against measurements.", "cell": {"name": "cell 6", "atoms": "In24 Ga36 Zn12 O102", "side_Å": 13.13, "film's_density_g/cm³": 5.81, "defects_per_cm³": "4e+20"}, "search": "456 relaxations and 373 tried hops (13 of them in the last stage) gave 341 minima and 283 saddles that were kept. Of those, 7 sites and 16 tops were converged at 540 eV and kept, which in r²SCAN at 300 °C have 100% of the defect's time and 89% of the resistance. The main ones are given.", "lowest_sites": [{"site": "O 112 (InGa2)", "hydrogen": [{"nearest_O_Å": 0.961, "next_O_Å": 2.72, "between_those_O_Å": 2.77, "nearest_O's_metals": "Ga at 1.95 Å (5 O), In at 2.14 Å (5 O)", "Bader_charge_e": 0.6}], "film's_change": {"furthest_move": "Ga by 1.07 Å", "move_over_0.5_Å": "2 Ga and 1 O", "bonds_broken": "2 Ga–O", "bonds_made": "2 Ga–O"}, "over_the_lowest_eV": {"r²SCAN": 0.0, "HSE06": 0.08, "HSE06, relaxed": 0.16}, "share_of_the_defect's_time_in_r²SCAN": {"100 °C": "93%", "400 °C": "78%"}}, {"site": "O 112 (InGa2)", "hydrogen": [{"nearest_O_Å": 0.991, "next_O_Å": 1.74, "between_those_O_Å": 2.71, "nearest_O's_metals": "Ga at 1.89 Å (4 O), In at 2.15 Å (4 O)", "Bader_charge_e": 0.62}], "film's_change": {"furthest_move": "Zn by 1.20 Å", "move_over_0.5_Å": "2 Zn, 1 In, 2 O and 1 Ga", "bonds_broken": "1 In–O, 1 Ga–O and 1 Zn–O", "bonds_made": "1 In–O and 2 Zn–O"}, "over_the_lowest_eV": {"r²SCAN": 0.06, "HSE06": 0.08, "HSE06, relaxed": 0.16}, "share_of_the_defect's_time_in_r²SCAN": {"100 °C": "1%", "400 °C": "2%"}}, {"site": "O 112 (InGa2)", "hydrogen": [{"nearest_O_Å": 0.987, "next_O_Å": 1.74, "between_those_O_Å": 2.7, "nearest_O's_metals": "Ga at 1.85 Å (4 O), In at 2.22 Å (5 O)", "Bader_charge_e": 0.62}], "film's_change": {"furthest_move": "Zn by 1.46 Å", "move_over_0.5_Å": "3 Zn, 1 Ga, 1 In and 5 O", "bonds_broken": "2 In–O, 2 Ga–O and 1 Zn–O", "bonds_made": "2 In–O and 2 Zn–O"}, "over_the_lowest_eV": {"r²SCAN": 0.06, "HSE06": 0.0, "HSE06, relaxed": 0.0}, "share_of_the_defect's_time_in_r²SCAN": {"100 °C": "5%", "400 °C": "15%"}}], "lowest_way_across_in_r²SCAN": {"steps": 17, "sites": "O 84 (InGa3), O 112 (InGa2), O 99 (InGaZn), O 135 (InGa), O 170 (InGaZn2), O 169 (InGaZn2), O 154 (InGa2), O 84 (InGa3)"}, "limiting_steps": [{"step": "the proton moves to another O, with its O–H bond whole at the top", "top": "a saddle", "sites": ["InGa2", "InGa3"], "H_moves_Å": 1.81, "film's_change": {"furthest_move": "Ga by 1.02 Å", "move_over_0.5_Å": "2 Ga, 1 In, 8 O and 2 Zn", "bonds_broken": "2 In–O and 2 Ga–O", "bonds_made": "1 In–O and 2 Ga–O"}, "hydrogen": [{"nearest_O_Å": 1.05, "next_O_Å": 1.54, "between_those_O_Å": 2.52, "nearest_O's_metals": "Ga at 1.89 Å (4 O), Ga at 2.04 Å (4 O), In at 2.37 Å (5 O)", "Bader_charge_e": 0.64}], "atoms_within_3.5_Å_of_the_moving_H_xyz": "H 0.00 0.00 0.00; O -0.80 0.65 -0.16; O 0.85 -0.91 0.90; Ga -0.48 1.48 1.51; Ga -2.26 -0.77 -0.32; O 1.86 -0.20 -1.75; Ga 2.41 -1.08 -0.01; O -2.00 -1.69 1.16; O -0.66 0.34 2.87; Ga 0.72 -0.90 2.87; O 1.00 2.62 1.50; In -2.23 2.24 -1.20; In -0.71 -3.23 0.89; O -2.18 -2.04 -1.70", "imaginary_wavenumber_cm⁻¹": 247, "over_the_lowest_site_eV": {"r²SCAN": 1.46, "HSE06": 1.41, "HSE06, relaxed": 1.49}, "prefactor_from_r²SCAN's_lowest_site_THz": {"100 °C": 38.0, "200 °C": 32.0, "300 °C": 28.0, "400 °C": 24.0}, "share_of_the_network's_resistance_in_r²SCAN": {"100 °C": "48%", "400 °C": "38%"}, "sets_the_barrier_in": ["r²SCAN", "HSE06", "DD-PBE0", "HSE06, relaxed"]}, {"step": "the proton moves to another O", "top": "a saddle", "sites": ["InGa2", "InGa3"], "H_moves_Å": 1.58, "film's_change": {"furthest_move": "O by 0.63 Å", "move_over_0.5_Å": "1 O", "bonds_broken": "1 Ga–O"}, "hydrogen": [{"nearest_O_Å": 1.218, "next_O_Å": 1.29, "between_those_O_Å": 2.46, "nearest_O's_metals": "Ga at 1.81 Å (4 O), Ga at 2.21 Å (5 O), In at 2.36 Å (5 O)", "Bader_charge_e": 0.62}], "atoms_within_3.5_Å_of_the_moving_H_xyz": "H 0.00 0.00 0.00; O -0.16 -0.41 1.13; O 0.64 0.26 -1.09; Ga 1.62 -0.78 1.04; O -1.73 1.46 0.22; Ga 1.79 1.66 -0.84; Ga -1.54 1.05 2.04; O 2.46 0.93 0.93; O 1.99 -2.08 -0.22; In 1.29 -1.44 -2.21; Ga -3.08 0.13 0.01; In -1.60 -2.23 1.59; O -0.61 -2.52 -1.89; O -2.75 -0.49 1.72; O 0.94 3.23 -0.61", "imaginary_wavenumber_cm⁻¹": 1163, "over_the_lowest_site_eV": {"r²SCAN": 1.48, "HSE06": 1.49, "HSE06, relaxed": 1.57}, "prefactor_from_r²SCAN's_lowest_site_THz": {"100 °C": 52.0, "300 °C": 11.0, "400 °C": 7.8}, "share_of_the_network's_resistance_in_r²SCAN": {"100 °C": "28%", "400 °C": "6%"}}, {"step": "the film rearranges about the defect", "top": "a saddle", "sites": ["InGaZn2"], "H_moves_Å": 0.23, "film's_change": {"furthest_move": "Ga by 1.03 Å", "move_over_0.5_Å": "1 Ga and 1 O", "bonds_broken": "1 Ga–O", "bonds_made": "1 Ga–O and 1 Zn–O"}, "hydrogen": [{"nearest_O_Å": 0.981, "next_O_Å": 2.19, "between_those_O_Å": 3.12, "nearest_O's_metals": "Ga at 1.98 Å (5 O), In at 2.22 Å (6 O), Zn at 2.23 Å (5 O)", "Bader_charge_e": 0.6}], "atoms_within_3.5_Å_of_the_moving_H_xyz": "H 0.00 0.00 0.00; O -0.01 0.97 0.17; O 0.02 -1.88 -1.11; O 0.40 -1.00 2.07; Ga -1.11 1.81 -1.24; In -0.85 0.72 2.21; Zn 2.08 1.41 -0.45; O -2.15 -0.96 1.50; Ga -1.13 -1.19 -2.42; Ga 1.66 -1.43 -1.95; Ga -0.95 -2.29 1.70; O -2.78 1.17 -0.39; O 0.70 2.26 -1.92; O -1.54 0.66 -2.69; O 2.85 -0.10 -1.46; O 3.00 0.92 1.21", "imaginary_wavenumber_cm⁻¹": 132, "over_the_lowest_site_eV": {"r²SCAN": 1.34, "HSE06": 1.39, "HSE06, relaxed": 1.47}, "prefactor_from_r²SCAN's_lowest_site_THz": {"100 °C": 4.6, "200 °C": 5.1, "300 °C": 5.3, "400 °C": 5.4}, "share_of_the_network's_resistance_in_r²SCAN": {"100 °C": "8%", "400 °C": "14%"}}, {"step": "the proton turns on its O", "top": "a saddle", "sites": ["In2Ga2"], "H_moves_Å": 2.05, "film's_change": {"furthest_move": "In by 0.48 Å", "bonds_made": "1 In–O"}, "hydrogen": [{"nearest_O_Å": 0.961, "next_O_Å": 2.3, "between_those_O_Å": 3.04, "nearest_O's_metals": "Ga at 1.83 Å (4 O), In at 2.22 Å (5 O)", "Bader_charge_e": 0.55}], "atoms_within_3.5_Å_of_the_moving_H_xyz": "H 0.00 0.00 0.00; O 0.21 0.45 0.82; Ga -1.34 0.45 1.79; O 1.27 -0.77 -1.75; Ga 1.93 -1.32 -0.13; In -0.03 0.84 -2.23; O -1.72 1.65 -1.15; O 1.04 2.38 -0.86; O -2.65 -0.39 0.81; O -1.21 -1.00 -2.34; O 1.65 -1.58 1.67; In 1.88 1.90 1.09; O 0.53 -2.89 -0.40; Ga 0.05 -2.24 -2.02; O 3.12 0.43 0.13; Zn -0.69 3.27 -0.57; O -0.81 -0.31 3.35; Ga -3.33 0.80 -0.66", "imaginary_wavenumber_cm⁻¹": 118, "over_the_lowest_site_eV": {"r²SCAN": 1.68, "HSE06": 1.58}, "prefactor_from_r²SCAN's_lowest_site_THz": {"100 °C": 1.6, "200 °C": 2.3, "300 °C": 2.7, "400 °C": 3.1}, "share_of_the_network's_resistance_in_r²SCAN": {"100 °C": "0%", "400 °C": "0%"}, "sets_the_barrier_in": ["HISS"], "notes": ["Here, a run in relaxed HSE06 failed."]}], "long-range_barrier_eV": {"r²SCAN": 1.46, "HSE06": 1.41, "HSE06, relaxed": 1.49}, "its_range_across_methods": {"eV": 0.08, "percent_of_their_mean": 6}, "that_barrier_plus_the_lowest_site's_formation_energy_eV": {"r²SCAN": 0.25, "HSE06": 0.39, "HSE06, relaxed": 0.42}, "level_(+1/−1)_between_the_lowest_forms,_with_H⁻_alone_at_−1,_from_the_conduction_edge_eV": {"r²SCAN": 0.74, "HSE06": 0.46, "HSE06, relaxed": 0.46}, "that_level_with_the_lower_of_H⁻_and_a_hydroxyl_beside_two_trapped_electrons_eV": {"r²SCAN": 0.47, "HSE06": 0.22, "HSE06, relaxed": 0.22}, "methods_agree_on_that_one's_sign": false, "diffusivity": {"100 °C": {"log10_of_D_in_cm²/s": {"r²SCAN": -20.2, "HSE06": -19.3, "HSE06, relaxed": -20.4}, "range_in_decades": 1.0, "log10_of_D_at_the_edge": {"r²SCAN": -20.2, "HSE06": -19.3, "HSE06, relaxed": -20.4}, "proton's_over_deuteron's_in_r²SCAN": 2.4}, "200 °C": {"log10_of_D_in_cm²/s": {"r²SCAN": -16.3, "HSE06": -15.6, "HSE06, relaxed": -16.4}, "range_in_decades": 0.8, "log10_of_D_at_the_edge": {"r²SCAN": -16.3, "HSE06": -15.6, "HSE06, relaxed": -16.4}, "proton's_over_deuteron's_in_r²SCAN": 1.8}, "300 °C": {"log10_of_D_in_cm²/s": {"r²SCAN": -13.8, "HSE06": -13.3, "HSE06, relaxed": -13.9}, "range_in_decades": 0.6, "log10_of_D_at_the_edge": {"r²SCAN": -13.8, "HSE06": -13.3, "HSE06, relaxed": -13.9}, "proton's_over_deuteron's_in_r²SCAN": 1.6}, "400 °C": {"log10_of_D_in_cm²/s": {"r²SCAN": -12.0, "HSE06": -11.6, "HSE06, relaxed": -12.1}, "range_in_decades": 0.5, "log10_of_D_at_the_edge": {"r²SCAN": -12.0, "HSE06": -11.6, "HSE06, relaxed": -12.1}, "proton's_over_deuteron's_in_r²SCAN": 1.4}}, "Arrhenius_fit_of_D": {"activation_energy_eV": {"r²SCAN": 1.37, "HSE06": 1.29, "HSE06, relaxed": 1.37}, "log10_of_D0_in_cm²/s": {"r²SCAN": -1.7, "HSE06": -2.0, "HSE06, relaxed": -1.8}}, "notes": ["The defect was undone at 48 minima of charge +1, and the film gained under 0.05 eV at each.", "At 1 of the converged sites and tops the run in relaxed HSE06 failed or moved away, so the HSE06 single point stands in, plus the others' mean change on relaxing."], "run_times": ["rough r²SCAN relaxations of a search, in our DFT code, 52 runs (174 atoms): 45 to 403 s each on 4 vCPUs (AMD EPYC, Intel Xeon).", "rough r²SCAN searches for saddles, from guesses or nudged elastic bands, with their descents, in our DFT code, 272 runs (175 atoms): 128 to 5,673 s each on 4 vCPUs (AMD EPYC, Intel Xeon).", "rough r²SCAN nudged elastic bands with twice the images, and their saddles and descents, in our DFT code (175 atoms): 666 s on 8 vCPUs (AMD EPYC).", "rough r²SCAN searches for saddles, from guesses or nudged elastic bands, with their descents, in our DFT code, 13 runs (175 atoms): 100 to 1,215 s each on 8 vCPUs (AMD EPYC, Intel Xeon).", "rough r²SCAN relaxations of a search, in our DFT code, 2 runs (174 atoms): 59 to 69 s each on 8 vCPUs (AMD EPYC).", "r²SCAN relaxation and single point, in our DFT code, 7 runs (175 atoms): 208 to 477 s each on 8 vCPUs (AMD EPYC, Intel Xeon).", "single points in HSE06, DD-PBE0, HISS, with the search for lower states, in our DFT code, 23 runs (175 atoms): 42 to 103 s each on one H100.", "HSE06 relaxation and single point, in our DFT code, 7 runs (175 atoms): 24 to 36 s each on one H100.", "the whole cell's rough r²SCAN force constants, by finite differences, in our DFT code, 23 runs (175 atoms): 145 to 264 s each on one H100.", "r²SCAN saddle search and single point, in our DFT code, 16 runs (175 atoms): 221 to 479 s each on 8 vCPUs (AMD EPYC, Intel Xeon).", "HSE06 saddle search and single point, in our DFT code, 15 runs (175 atoms): 32 to 47 s each on one H100.", "the molecule H₂ in each method, in our DFT code (2 atoms): 59 s on one H200."]}